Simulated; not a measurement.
{"formula": "GeO2", "space_group": "P4_2/mnm", "property": "a dopant's or impurity's charge states, levels and formation energy", "of": {"defect": "In on Ge's site"}, "series": ["Guests on Ge's site in GeO2 (P4_2/mnm)", "In on Ge's site in different crystals"], "results": {"r²SCAN": {"method": {"name": "r²SCAN supercell at one k-point, searched from several starting structures in PBEsol, corrected for its size, and set against HSE06's band edges, with the energies of the states that are stable or nearly so from a larger supercell of 234 atoms", "program": "VASP 6.6.1 for the supercells and the alignment of the band edges, and our DFT code for the host's permittivities, gap in HSE06 and competing phases, with our own scripts for the search, the relaxations and the size correction", "known_error": "As it's run here, 23 levels of single acceptors were 0.20 eV from measured ones on average, or 48% of their mean depth, and mostly too deep. It gave no value for 1 more, which may be the harder ones. The tests of the method as it's run here weren't blind: the calculation, and our rules for which values count, were refined after results on those cases had been seen, though nothing was fitted to them. With earlier builds and no larger supercell, a blind test missed our pass mark on 15 acceptors, whose depths were 0.20 eV from measured ones on average (75% of the mean depth), and mostly too large. Localised holes have come out as much as 0.8 eV too deep, which for Zn in Ga₂O₃ was 108% of the measured depth. Formation energies were checked only for 8 interstitial 3d metals in Si, and were 0.43 eV (16%) from measured ones on average, and mostly too low.", "formation_energies": "They are VASP's, all lowered by 0.28 eV, which is our DFT code's difference from it on single points at a charge of −1, each with its own elements. That is because VASP's PAW files here are lighter."}, "values": {"host_band_gap_in_HSE06_eV": 3.76, "stable_charges": [0, -1], "further_charges_may_be_stable": true, "transition_levels": [{"charges": "0/-1", "rests_on": "the carrier's orbital in the distorted cell without it, which avoids self-interaction", "above_valence_band_eV": 0.67, "below_conduction_band_eV": 3.09, "kind": "hole localised at the defect"}], "formation_energy_with_fermi_level_at_valence_band_top_eV": {"0": 2.96, "-1": 3.62}, "formation_energy_with_fermi_level_in_mid_gap_eV": 1.74, "growth_for_these_energies": {"favours_the_defect": "most", "chemical_potentials_from_elements_at_0_K_eV": {"In": -3.03, "Ge": -3.25}, "in_equilibrium_with": ["O₂ gas at 1000 K and 1 bar", "solid In₂Ge₂O₇ from the Materials Project"]}, "unpaired_electrons": {"0": 1, "-1": 0}, "capture_of_a_carrier": {"charge_before": 0, "captures": "electron", "zero_phonon_line_eV": 3.09, "relaxation_energy_eV": 1.05, "mean_phonon_energy_meV": 64, "huang_rhys_factor": 16.4, "classical_barrier_to_nonradiative_capture_eV": 0.99, "emission_peak_if_radiative_eV": 2.04, "emission_width_at_300_K_eV": 0.66}}, "bader_charges": {"method": "Bader's partition of r²SCAN's density in our DFT code, on VASP's structures and spins, in units of e. They are usually much smaller than formal charges.", "by_the_cell's_charge": {"−1": {"guest": 2.07, "atom_that_it_replaces": 2.61, "nearest_neighbours": [{"element": "O", "count": 6, "mean_charge": -1.32, "in_the_perfect_crystal": -1.3}]}}}, "second_code": {"method": "Our DFT code repeated the stable states in r²SCAN as single points on VASP's structures and spins, with its own PAW files and its own energies of the elements. It then searched each for a lower electronic state, with the spin free and the atoms held. The structures, the band edges, any change in a larger supercell and any hydrogen-like estimate are taken from the first calculation, so those aren't checked. For a localised carrier only the closed shell at its structure was repeated, since its energy is taken from that.", "levels_above_valence_band": {"(0/−1)": {"VASP_eV": 0.67, "dft_eV": 0.65, "difference_as_percent_of_the_gap": -0.5}}, "formation_energy_from_the_elements_in_mid_gap": {"dft_eV": 1.97, "difference_as_percent": -12.6}, "search_by_charge": {"−1": "It found no state more than 0.05 eV lower."}}}, "HSE06": {"method": {"name": "HSE06 supercell at one k-point, with the atoms relaxed from where r²SCAN left them after a search in PBEsol, and corrected for its size, with r²SCAN's changes of energy in a larger supercell of 234 atoms", "program": "Our DFT code, after the semilocal runs in VASP 6.6.1, with our own scripts for the search, the relaxations and the size correction", "known_error": "As it's run here, 22 levels of single acceptors were 0.12 eV from measured ones on average, or 29% of their mean depth. It gave no value for 2 more, which may be the harder ones. The tests of the method as it's run here weren't blind: the calculation, and our rules for which values count, were refined after results on those cases had been seen, though nothing was fitted to them. It usually binds a localised hole less deeply than the study in r²SCAN does."}, "values": {"host_band_gap_eV": 3.78, "stable_charges": [0, -1], "further_charges_may_be_stable": true, "transition_levels": [{"charges": "0/-1", "above_valence_band_eV": 0.22, "below_conduction_band_eV": 3.55}], "capture_of_a_carrier": {"charge_before": 0, "captures": "electron", "zero_phonon_line_eV": 3.55, "relaxation_energy_eV": 1.23, "mean_phonon_energy_meV": 62, "huang_rhys_factor": 19.7, "classical_barrier_to_nonradiative_capture_eV": 1.1, "emission_peak_if_radiative_eV": 2.33, "emission_width_at_300_K_eV": 0.71}}}, "DD-RSH-CAM": {"method": {"name": "DD-RSH-CAM supercell at one k-point, with the atoms relaxed from where r²SCAN left them after a search in PBEsol, and from its own state with a further hole, and corrected for its size, with r²SCAN's changes of energy in a larger supercell of 234 atoms", "program": "Our DFT code, after the semilocal runs in VASP 6.6.1, with our own scripts for the search, the relaxations and the size correction", "known_error": "As it's run here, 20 levels of single acceptors were 0.53 eV from measured ones on average, or 122% of their mean depth, and mostly too deep. We count that as a miss. It gave no value for 4 more, which may be the harder ones. The tests of the method as it's run here weren't blind: the calculation, and our rules for which values count, were refined after results on those cases had been seen, though nothing was fitted to them. Localised holes have come out over 1 eV too deep, which for Li in MgO is over 150% of the measured depth."}, "values": {"host_band_gap_eV": 5.19, "stable_charges": [1, 0, -1], "further_charges_may_be_stable": true, "transition_levels": [{"charges": "+1/0", "above_valence_band_eV": 1.17, "below_conduction_band_eV": 4.02}, {"charges": "0/-1", "above_valence_band_eV": 1.4, "below_conduction_band_eV": 3.79}], "capture_of_a_carrier": {"charge_before": 0, "captures": "electron", "zero_phonon_line_eV": 3.79, "relaxation_energy_eV": 1.5, "mean_phonon_energy_meV": 60, "huang_rhys_factor": 24.9, "classical_barrier_to_nonradiative_capture_eV": 0.87, "emission_peak_if_radiative_eV": 2.29, "emission_width_at_300_K_eV": 0.78}}}}, "formation_energy_from_the_elements_in_mid_gap": {"about": "The guest comes from its element at 0 K, and any atom that it replaces returns to its own, so no compound limits their chemical potentials. The Fermi level is in the middle of HSE06's gap, and each method has its own lowest charge there. The elements have r²SCAN's structures and magnetic orders in each method, but for weak moments and moves worth under 0.05 eV, and any change that r²SCAN found in a larger supercell is added in each, unless the notes on HSE06 say otherwise. Unless it's noted otherwise, the r²SCAN and rev-vdW-DF2 values are VASP's, shifted by our DFT code's difference from it on single points in r²SCAN. The HSE06 value comes from the same code and supercells as its levels, with no dispersion forces. The rev-vdW-DF2 value comes from single points in VASP on r²SCAN's structures and spins, at each charge within 0.5 eV of the lowest in r²SCAN. HSE06's and rev-vdW-DF2's formation energies haven't been checked against measurements. The shift of VASP's values is 0.28 eV downwards.", "r²SCAN": {"program": "VASP, shifted towards our DFT code", "charge": -1, "energy_eV": 1.97}, "HSE06": {"program": "our DFT code", "charge": -1, "energy_eV": 2.12, "by_charge_with_fermi_level_at_valence_band_top_eV": {"0": 3.78, "−1": 4.01}}, "rev-vdW-DF2": {"program": "VASP, shifted towards our DFT code", "charge": -1, "energy_eV": 2.54}, "agreement": {"on_the_sign": "they agree", "spread_eV": 0.57, "spread_as_percent_of_the_mean_size": 26}}, "explaining_quantities": {"about": "These are for the first supercell, and the charges that came out stable, except those whose energy is only an estimate. Each functional relaxes from the last one's structure, and stops once it's predicted to gain under 8 meV more (16 in r²SCAN, after its first step), so distances may be a few hundredths of an Å off its own minimum, or still the last one's. One k-point can split bonds that should be equal, by as much as 6% for a soft centre in a narrow gap, and so a splitting of that size doesn't show a real distortion. A guest's move off its site may be false too. Orbitals are Kohn–Sham ones at the supercell's one k-point, which misses the band edges, and count from that functional's own valence-band top with no correction for the cell's charge, so they aren't transition levels. The nearest atoms needn't all be bonded.", "host_band_edges_on_r²SCAN's_structure_with_the_mean_potentials_aligned": {"r²SCAN": {"valence_band_top_eV": 0.0, "conduction_band_bottom_eV": 2.48}, "HSE06": {"valence_band_top_eV": -0.94, "conduction_band_bottom_eV": 2.82}}, "host_static_permittivity_in_r²SCAN_principal_values": [10.5, 14.3, 14.3], "r²SCAN": {"moments_and_shares": "within VASP's atomic spheres", "nearest_atoms_of_the_replaced_atom_Å": {"O": [1.88, 1.88, 1.88, 1.88, 1.9, 1.9]}, "by_charge": {"0": {"nearest_atoms_Å": {"O": [2.03, 2.04, 2.04, 2.04, 2.07, 2.17]}, "guest_off_its_site_Å": 0.09, "largest_move_of_a_host_atom_Å": 0.22, "percent_of_the_trapped_carrier_on_the_guest": 0}, "-1": {"nearest_atoms_Å": {"O": [2.04, 2.04, 2.05, 2.05, 2.05, 2.05]}, "guest_off_its_site_Å": 0.0, "largest_move_of_a_host_atom_Å": 0.18, "the_cell's_moment_μB": 0, "highest_filled_orbital": {"eV": -0.12, "percent_on_the_guest": 0}, "lowest_empty_orbital": {"eV": 3.62, "percent_on_the_guest": 0}}}}, "HSE06": {"moments_and_shares": "Hirshfeld's and Voronoi's, in our DFT code", "nearest_atoms_of_the_replaced_atom_Å": {"O": [1.88, 1.88, 1.88, 1.88, 1.91, 1.91]}, "by_charge": {"0": {"nearest_atoms_Å": {"O": [2.02, 2.05, 2.05, 2.05, 2.07, 2.18]}, "guest_off_its_site_Å": 0.09, "largest_move_of_a_host_atom_Å": 0.24, "the_cell's_moment_μB": 1, "moment_on_the_guest_μB": 0.01, "highest_filled_orbital": {"eV": -0.18, "percent_on_the_guest": 0}, "lowest_empty_orbital": {"eV": 1.06, "percent_on_the_guest": 0}}, "-1": {"nearest_atoms_Å": {"O": [2.06, 2.06, 2.06, 2.06, 2.06, 2.06]}, "guest_off_its_site_Å": 0.0, "largest_move_of_a_host_atom_Å": 0.19, "the_cell's_moment_μB": 0, "highest_filled_orbital": {"eV": -0.15, "percent_on_the_guest": 0}, "lowest_empty_orbital": {"eV": 4.96, "percent_on_the_guest": 0}}}}, "DD-RSH-CAM": {"moments_and_shares": "Hirshfeld's and Voronoi's, in our DFT code", "nearest_atoms_of_the_replaced_atom_Å": {"O": [1.87, 1.87, 1.87, 1.87, 1.92, 1.92]}, "by_charge": {"+1": {"nearest_atoms_Å": {"O": [2.0, 2.0, 2.05, 2.05, 2.18, 2.19]}, "guest_off_its_site_Å": 0.2, "largest_move_of_a_host_atom_Å": 0.26, "the_cell's_moment_μB": 2, "moment_on_the_guest_μB": 0.02, "highest_filled_orbital": {"eV": -0.23, "percent_on_the_guest": 0}, "lowest_empty_orbital": {"eV": 3.55, "percent_on_the_guest": 1}}, "0": {"nearest_atoms_Å": {"O": [2.02, 2.04, 2.06, 2.06, 2.07, 2.18]}, "guest_off_its_site_Å": 0.11, "largest_move_of_a_host_atom_Å": 0.24, "the_cell's_moment_μB": 1, "moment_on_the_guest_μB": 0.01, "highest_filled_orbital": {"eV": -0.18, "percent_on_the_guest": 0}, "lowest_empty_orbital": {"eV": 3.5, "percent_on_the_guest": 1}}, "-1": {"nearest_atoms_Å": {"O": [2.06, 2.06, 2.06, 2.06, 2.07, 2.07]}, "guest_off_its_site_Å": 0.0, "largest_move_of_a_host_atom_Å": 0.2, "the_cell's_moment_μB": 0, "highest_filled_orbital": {"eV": -0.15, "percent_on_the_guest": 0}, "lowest_empty_orbital": {"eV": 6.48, "percent_on_the_guest": 0}}}}}, "structure": {"host": {"relaxed_in": "r²SCAN", "relaxed_by": "our DFT code", "cell": {"a": 4.412, "c": 2.87}, "sites": [["Ge", "2a", 0, 0, 0], ["O", "4f", 0.3061, 0.3061, 0]], "starting_structure": "a measured one from the Crystallography Open Database"}, "defect_in_r²SCAN": {"supercell_vectors_Å": [[0.0, 8.823, -5.74], [8.823, 0.0, -5.74], [-8.823, 0.0, -5.74]], "the_16_nearest_atoms_from_the_guest_by_charge_Å": {"0": [["O", -0.86, 0.87, -1.61], ["O", 1.51, 1.36, 0.04], ["O", -1.36, -1.51, 0.03], ["O", -0.85, 0.85, 1.64], ["O", 0.96, -0.96, -1.56], ["O", 0.99, -0.98, 1.66], ["Ge", 0.07, -0.06, -2.89], ["Ge", 0.0, 0.0, 2.99], ["O", -2.97, 1.27, 0.02], ["O", -1.27, 2.98, 0.02], ["Ge", -2.15, 2.16, -1.44], ["Ge", -2.15, 2.16, 1.48], ["O", 1.39, -3.09, 0.04], ["O", 3.1, -1.39, 0.04], ["O", -1.3, -1.42, -2.85], ["O", 1.43, 1.3, -2.86]], "-1": [["O", 1.44, 1.44, 0.0], ["O", -1.44, -1.44, 0.0], ["O", 0.91, -0.91, 1.6], ["O", 0.91, -0.91, -1.6], ["O", -0.91, 0.91, -1.6], ["O", -0.91, 0.91, 1.6], ["Ge", 0.0, 0.0, 2.9], ["Ge", 0.0, 0.0, -2.9], ["O", 3.04, -1.33, 0.0], ["O", 1.34, -3.05, 0.0], ["O", -1.34, 3.05, 0.0], ["O", -3.05, 1.34, 0.0], ["Ge", 2.2, -2.2, 1.46], ["Ge", 2.2, -2.2, -1.46], ["Ge", -2.21, 2.21, -1.46], ["Ge", -2.21, 2.21, 1.46]]}}}, "notes": {"on all the methods": ["Charges from +1 to −1 were calculated, in a supercell of 96 atoms whose images lie 10.5 Å apart. There, at one mean-value k-point, away from Γ, VASP relaxed 17 defect structures with PBEsol, and then, with r²SCAN, the best at each charge that the defect held. A relaxation stops, often at its first step in the second functional, once it is predicted to gain under 4 meV more in the first or 8 meV in the second (16 after its first step), and that gain is counted. One that runs out of steps may have up to 50 meV left. The size correction (after Kumagai and Oba) uses a static permittivity of 10.5 to 14.3 by axis. Of the structures in PBEsol, 4 began from random distortions, at a charge of −1. Where PBEsol left other forms near the best there, the lowest few were relaxed in r²SCAN too. Last, one in PBEsol began from the best structure of a nearby charge. That stage found no clearly lower state that is counted.", "Only the nearest neighbours are listed, so longer bonds may be left out.", "Every value leaves out spin–orbit coupling, which in r²SCAN hardly changes the host's gap.", "The host was relaxed with its symmetry kept. On a coarser k-mesh that both codes took, VASP's gap with the supercell's PAW files differs from our DFT code's in HSE06 by −0.042 eV (−1.1%), and in DD-RSH-CAM by −0.134 eV (−2.6%). The conduction-band bottom is set by our DFT code's gap, so depths below it from VASP's cells would change by as much against VASP's own.", "DD-RSH-CAM's share of exact exchange comes from the electronic permittivity in r²SCAN, and wasn't made self-consistent. Fitted to the screening in the random-phase approximation on r²SCAN's bands, its inverse range is 1.53 Å⁻¹.", "The search can still miss a lower structure. In 91 settled defects of a random sample, twelve further random starting structures at each charge that they held lowered the least energy at some Fermi level by over 0.1 eV in 11, in r²SCAN's first supercell. The median of those falls was 0.4 eV (17% of the gap), and the largest 1.9 eV. Counting unstable charges too, 27 of 424 states fell by over 0.1 eV. This record's values include no such further random structures.", "To scale any error here, 0.1 eV is 2.7% of this crystal's gap in HSE06. The tests and other runs of ours that the methods' notes cite mostly used earlier builds of the programs."], "on r²SCAN": ["Aligned by the mean electrostatic potential, HSE06's valence-band top lies 0.94 eV below r²SCAN's, and its conduction-band bottom 0.34 eV above r²SCAN's, whose gap is 2.48 eV with the supercell's settings. Unless it is said below, a deep level stays put while those edges move, so its depth changes by that edge's shift.", "With r²SCAN, VASP also relaxed the states that are stable or nearly so in a larger supercell, of 234 atoms whose images lie 13.5 Å apart, and corrected them likewise. That changed their energies by −0.09 eV at 0 with the hole trapped and −0.07 eV at −1. The results include those changes, while the structures and the relaxation that follows a capture are the first cell's. Any other charge takes the change of the nearest one that was repeated without a trapped carrier. Counting from the valence-band top, the first cell alone gave (0/−1) at 0.65 eV.", "At the level (0/−1) the hole is localised on a single O (one with 2 Ge and 1 In neighbours). Its energy is taken from the orbital that it empties, in the distorted cell with that orbital filled, since r²SCAN would spread it out, and moves with the valence-band top from r²SCAN to HSE06. It isn't known whether the defect can turn positive, since no starting structure put a second hole into the first one's distortion.", "At a charge of −1, it has 6 O at 2.05 Å, where Ge had 6 O at 1.88 to 1.91 Å. At a charge of 0 the defect has the localised hole. 72% of its orbital is on one O. The O's 2 bonds to Ge, of 1.83 Å, lengthen by 0.10 Å, and its bond to In, of 2.05 Å, lengthens by 0.12 Å.", "At a charge of 0 the defect can capture an electron from the conduction-band bottom, which frees 3.09 eV. The atoms then move, by 1.9 amu^½ Å in mass-weighted distance, and give 1.05 eV to phonons, so the emission peaks at 2.04 eV. Of that relaxation, 0.33 eV is the correction for the cell's size, mostly for the ions' polarisation beyond it. The motion and its forces are only those within the cell. By the forces that set off that motion, the phonons' mean energy is 64 meV, and so the Huang–Rhys factor is 16. That makes the band 0.61 eV wide at half its height in the cold, and 0.66 eV at 300 K. The two states' parabolas cross 0.99 eV up, which is the classical barrier to capture without light. Any error in HSE06's gap passes into these energies. Stiff modes rule the phonons' mean energy, so the Huang–Rhys factor is a lower bound. In our tests of an earlier version of this method in GaN, emission peaks were 0.15 to 0.9 eV too low, or 4 to 26% of its gap.", "With the Fermi level at the valence-band top, the formation energy is 4.51 eV at a charge of +1. By these runs that charge is never stable, and in a larger cell the defect may not keep it.", "O₂ is taken as no richer than at 1000 K and 1 bar, and all else is at 0 K. With the Fermi level less than 0.14 eV below the conduction-band bottom its energy is below zero, so it would form until it had pushed the Fermi level back.", "HSE06 often makes so wide a gap too narrow, by a few tenths of an eV or, in the widest, by over 2 eV, so levels may lie further from one edge or both than is given, and one just inside the true gap may be missed. The edges' error also passes into the formation energies of charged states, and of those with a shallow or localised carrier.", "The chemical potentials rest on energies at 0 K in r²SCAN, by our DFT code, of the elements, the host and any competing phases, each relaxed within its symmetry and searched for lower magnetic states in small cells. Those phases were picked from lists of known and predicted crystals by earlier calculations and learned potentials' estimates, so one may have been missed. Unmeasured cells that seem to be only the host with a little of the guest weren't counted."], "on HSE06": ["Our DFT code then relaxed the perfect cell and three of the defect's structures in HSE06, on the same lattice. The perfect cell's atoms moved by up to 0.01 Å, which gained 0.04 eV, and the defect's structures were given the same moves beforehand. The valence-band top and the gap of 3.78 eV are HSE06's by our DFT code for the crystal's own cell, whose atoms were relaxed likewise, but on a k-mesh and with its symmetry kept. That widened the gap by 0.02 eV.", "At each structure's end our DFT code searched for a lower electronic state, with the net spin free. The atoms were held in that search, so it can miss a state that is lower only once they have moved. For the states that count it found none more than 0.03 eV lower.", "With r²SCAN, VASP also relaxed the states that are stable or nearly so in a larger supercell, of 234 atoms whose images lie 13.5 Å apart, and corrected them likewise. That changed their energies by −0.09 eV at 0 and −0.07 eV at −1. HSE06 wasn't run in that cell, and its energies at those charges are given the same changes. Any other charge takes the change of the nearest one that was repeated without a trapped carrier. Where its own hole is spread and not trapped, that state takes the change of the one without it.", "As the Fermi level rises through the gap, the defect's charge goes from 0 to −1. (0/−1) lies 0.22 eV above the valence-band top and 3.55 eV below the conduction-band bottom. No positive state was found to be stable in the gap (but no starting structure put a second hole into the first one's distortion).", "Counting from the valence-band top, the study from r²SCAN's energies, in HSE06's gap of 3.76 eV on r²SCAN's structure, has (0/−1) at 0.67 eV. That study's energy at a charge of 0 isn't plain r²SCAN's, whose self-interaction tends to spread a carrier. The trapped hole's energy is taken from its orbital, as calculated in the same structure without that carrier.", "At a charge of −1, it has 6 O at 2.06 Å, where Ge had 6 O at 1.87 to 1.92 Å. At a charge of 0, with one unpaired electron and 73% of the atoms' spin on one O, it has 6 O at 2.02 to 2.18 Å, where Ge had 6 O at 1.87 to 1.92 Å.", "The defect's own relaxation in HSE06 gained 0.12 eV at +1, 0.02 eV at 0 and 0.02 eV at −1. With self-interaction taken out, the study in r²SCAN traps a hole 0.67 eV from the valence-band top, at a charge of 0. Methods can differ by half an eV or more on such a carrier, even on one structure.", "At a charge of 0 the defect can capture an electron from the conduction-band bottom, which frees 3.55 eV. The atoms then move, by 2.1 amu^½ Å in mass-weighted distance, and give 1.23 eV to phonons, so the emission peaks at 2.33 eV. Of that relaxation, 0.34 eV is the correction for the cell's size, mostly for the ions' polarisation beyond it. The motion and its forces are only those within the cell. By the forces that set off that motion, the phonons' mean energy is 62 meV, and so the Huang–Rhys factor is 20. That makes the band 0.65 eV wide at half its height in the cold, and 0.71 eV at 300 K. The two states' parabolas cross 1.1 eV up, which is the classical barrier to capture without light. Any error in HSE06's gap passes into these energies. Stiff modes rule the phonons' mean energy, so the Huang–Rhys factor is a lower bound. This hybrid's light, as it's calculated here, wasn't checked against measurement.", "HSE06 often makes so wide a gap too narrow, by a few tenths of an eV or, in the widest, by over 2 eV, so levels may lie further from one edge or both than is given, and one just inside the true gap may be missed.", "The search can miss holes that are trapped on separate anions, and the hybrid was given a further start for them only where its notes say so, on one choice of atoms. So a state with several holes may lie lower than any here, by some tenths of an eV or more, which would move or add levels on the valence band's side."], "on DD-RSH-CAM": ["Our DFT code then relaxed the perfect cell and four of the defect's structures in DD-RSH-CAM, on the same lattice. The perfect cell's atoms moved by up to 0.01 Å, which gained 0.12 eV, and the defect's structures were given the same moves beforehand. The valence-band top and the gap of 5.19 eV are DD-RSH-CAM's by our DFT code for the crystal's own cell, whose atoms were relaxed likewise, but on a k-mesh and with its symmetry kept. That widened the gap by 0.04 eV. DD-RSH-CAM's share of exact exchange falls from 100% at short range to 25% at long range, which is the inverse of the crystal's electronic permittivity, and is half way between at 0.3 Å.", "At each structure's end our DFT code searched for a lower electronic state, with the net spin free. The atoms were held in that search, so it can miss a state that is lower only once they have moved. For the states that count it found none more than 0.03 eV lower.", "At a charge of +1 the defect was also relaxed from this hybrid's state at a charge of 0, with a further hole put on another O nearby, which gave the state that counts, whose gain on relaxing is from there. It takes the larger supercell's change at 0, whatever is said of its own charge.", "With r²SCAN, VASP also relaxed the states that are stable or nearly so in a larger supercell, of 234 atoms whose images lie 13.5 Å apart, and corrected them likewise. That changed their energies by −0.09 eV at 0 and −0.07 eV at −1. DD-RSH-CAM wasn't run in that cell, and its energies at those charges are given the same changes. Any other charge takes the change of the nearest one that was repeated without a trapped carrier. Where its own hole is spread and not trapped, that state takes the change of the one without it.", "As the Fermi level rises through the gap, the defect's charge goes from +1 to 0, then −1. (+1/0) lies 1.17 eV above the valence-band top and 4.02 eV below the conduction-band bottom. (0/−1) lies 1.40 eV above the valence-band top and 3.79 eV below the conduction-band bottom.", "Counting from the valence-band top, the study from r²SCAN's energies, in HSE06's gap of 3.8 eV, has (0/−1) at 0.67 eV. That puts (0/−1) 3.09 eV below HSE06's conduction-band bottom. That study's energy at a charge of 0 isn't plain r²SCAN's, whose self-interaction tends to spread a carrier. The trapped hole's energy is taken from its orbital, as calculated in the same structure without that carrier.", "At a charge of −1, it has 6 O at 2.07 Å, where Ge had 6 O at 1.87 to 1.92 Å. At a charge of 0, with one unpaired electron and 85% of the atoms' spin on one O, it has 6 O at 2.02 to 2.18 Å, where Ge had 6 O at 1.87 to 1.92 Å. At a charge of +1, with two unpaired electrons and 86% of the atoms' spin on two O, it has 6 O at 2.00 to 2.19 Å, where Ge had 6 O at 1.87 to 1.92 Å.", "The defect's own relaxation in DD-RSH-CAM gained 0.97 eV at +1, 0.07 eV at 0 and 0.04 eV at −1. With self-interaction taken out, the study in r²SCAN traps a hole 0.67 eV from the valence-band top, at a charge of 0. Methods can differ by half an eV or more on such a carrier, even on one structure.", "At a charge of 0 the defect can capture an electron from the conduction-band bottom, which frees 3.79 eV. The atoms then move, by 2.5 amu^½ Å in mass-weighted distance, and give 1.50 eV to phonons, so the emission peaks at 2.29 eV. Of that relaxation, 0.36 eV is the correction for the cell's size, mostly for the ions' polarisation beyond it. The motion and its forces are only those within the cell. By the forces that set off that motion, the phonons' mean energy is 60 meV, and so the Huang–Rhys factor is 25. That makes the band 0.71 eV wide at half its height in the cold, and 0.78 eV at 300 K. The two states' parabolas cross 0.87 eV up, which is the classical barrier to capture without light. Any error in DD-RSH-CAM's gap passes into these energies. Stiff modes rule the phonons' mean energy, so the Huang–Rhys factor is a lower bound. This hybrid's light, as it's calculated here, wasn't checked against measurement.", "The charge 0 is stable by only 0.11 eV, which is within this method's error, so it may not be stable at all. In our tests on oxides of Zn, Cd or main-group metals, DD-RSH-CAM's gap was usually wider than the measured one, in nine of them by 0.7 eV on average. So this gap may be too wide, and levels may lie nearer one edge or both than is given.", "The search can miss holes that are trapped on separate anions, and the hybrid was given a further start for them only where its notes say so, on one choice of atoms. So a state with several holes may lie lower than any here, by some tenths of an eV or more, which would move or add levels on the valence band's side.", "A further hole began with its spin parallel to the others. "]}, "run_times": ["HSE06 single point, with a search for lower states, in our DFT code, 2 runs (96 atoms): 311 to 351 s each on 8 vCPUs (AMD EPYC, Intel Xeon).", "HSE06 relaxation, with a search for lower states, in our DFT code, 4 runs (96 atoms): 208 to 2,720 s each on 8 vCPUs (AMD EPYC, Intel Xeon).", "HSE06 band edges of the host in our DFT code (6 atoms): 5 s on 16 vCPUs (AMD EPYC).", "HSE06 relaxation of the host's own cell in our DFT code (6 atoms): 18 s on 8 vCPUs (AMD EPYC).", "HSE06 band edges of the host in our DFT code (6 atoms): 11 s on 8 vCPUs (AMD EPYC).", "DD-RSH-CAM single point, with a search for lower states, in our DFT code, 2 runs (96 atoms): 379 to 430 s each on 8 vCPUs (AMD EPYC, Intel Xeon).", "DD-RSH-CAM relaxation, with a search for lower states, in our DFT code, 5 runs (96 atoms): 293 to 4,275 s each on 8 vCPUs (AMD EPYC, Intel Xeon).", "DD-RSH-CAM band edges of the host in our DFT code (6 atoms): 8 s on 16 vCPUs (AMD EPYC).", "DD-RSH-CAM relaxation of the host's own cell in our DFT code (6 atoms): 23 s on 8 vCPUs (AMD EPYC).", "DD-RSH-CAM band edges of the host in our DFT code (6 atoms): 26 s on 8 vCPUs (AMD EPYC).", "HSE06 single point of a reference in our DFT code, 2 runs (1 to 2 atoms): 20 to 26 s each on 8 vCPUs (AMD EPYC).", "r²SCAN single point, with a search for lower states, in our DFT code, 3 runs (96 atoms): 49 to 115 s each on 8 vCPUs (AMD EPYC, Intel Xeon).", "r²SCAN single point of a reference in our DFT code, 2 runs (1 to 2 atoms): 4 s each on 8 vCPUs (AMD EPYC)."]}